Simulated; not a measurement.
{"formula": "TiVIrAl", "space_group": "F-43m", "property": "Bader charges", "method": {"name": "r²SCAN, with Bader's analysis of the density", "program": "our DFT code", "known_error": "In our tests on over 100 crystals, our DFT code's and VASP's mean charges of an element differed by 0.01 e in the median, and by about 0.3 e at most, in perchlorates, where our DFT code's match a calculation with all the electrons."}, "notes": ["A Bader charge is not an oxidation state: in a salt it's usually smaller, and in an alloy it also counts how the atoms share the space.", "Our own script averages the atoms' charges, and gives any maximum of the density on a bond between two like atoms of a non-metal or metalloid to those atoms.", "The values leave out spin–orbit coupling.", "The remaining notes are on the crystal's structure and ground state.", "In an intermetallic compound, boride, carbide or silicide of a transition metal, the gap in r²SCAN can be too wide as well as too narrow.", "r²SCAN can choose the wrong magnetic order, or give one to a crystal that really has none."], "values": {"mean_charges_e": {"Ti": 1.36, "V": 0.55, "Ir": -3.52, "Al": 1.61}, "mean_basin_volumes_Å3": {"Ti": 9.6, "V": 12.3, "Ir": 29.1, "Al": 7.1}}, "structure": {"cell": {"a": 6.149}, "sites": [["Ti", "4a", 0, 0, 0], ["V", "4c", 0.25, 0.25, 0.25], ["Ir", "4d", 0.75, 0.75, 0.75], ["Al", "4b", 0.5, 0.5, 0.5]], "relaxed_in": "r²SCAN", "starting_structure": "a calculated one from the Open Quantum Materials Database"}, "ground_state": {"method": "r²SCAN", "program": "our DFT code", "energy_above_hull_meV_per_atom": 0, "magnetic_order": "ferromagnetic"}, "run_times": {"this_property": ["Our DFT code, r²SCAN single point with Bader charges (4 atoms, 9×9×9 k-mesh, spin-polarised): 13 s on 4 vCPUs (AMD EPYC)."]}}